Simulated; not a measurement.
{"formula": "AgP3Se6", "space_group": "C2", "property": "piezoelectric response", "method": {"name": "r²SCAN+rVV10, from the Berry phases and stresses of strained cells, the Born charges and the vibrations at Γ, at 0 K, with the response to a field in r²SCAN", "program": "dft", "known_error": "In our tests of r²SCAN on three crystals like wurtzite, d₃₃ was 2 to 20% from the measured one, and a soft crystal's coefficients, or those whose electrons' and atoms' parts largely cancel, can be much further off."}, "notes": ["The coefficients are the independent ones of one domain, in Voigt's notation, with x along a and y in the plane of a and b. e is for a held strain, and d for a free crystal. Both change sign in the inverted crystal.", "The remaining notes are on the crystal's structure and ground state.", "r²SCAN+rVV10 puts Cu's and Ag's filled d levels too high, so such a compound's gap is typically 0.6 to 1.1 eV too narrow, and can close."], "caution": "Some of these results are doubtful; see the notes after them.", "values": {"largest_longitudinal_e_C_per_m2": 2.28, "largest_longitudinal_d_pC_per_N": 79.5, "largest_shear_d_pC_per_N": 130, "size_of_hydrostatic_d_pC_per_N": 41.5, "largest_longitudinal_g_mV_m_per_N": 170, "largest_thickness_coupling_k2_percent": 31.5, "largest_shear_thickness_coupling_k2_percent": 21.9, "largest_clamped_film_e31f_C_per_m2": 1.99, "largest_harvesting_figure_GPa": 6.7, "e_C_per_m2": {"e14": -0.58, "e16": 0.91, "e21": -0.01, "e22": -2.28, "e23": -0.12, "e25": -0.21, "e34": 0.1, "e36": -0.1}, "d_pC_per_N": null, "elastic_constants_GPa": {"C11": 82.8, "C12": 27.2, "C13": 7.8, "C22": 41.8, "C23": 9.1, "C33": 33.3, "C44": 8.2, "C55": 5.3, "C66": 15.1, "C15": 1.4, "C25": -2.6, "C35": -0.2, "C46": 1.2}}, "structure": {"cell": {"a": 6.254, "b": 11.385, "c": 6.98, "beta": 105.9}, "sites": [["Ag", "2a", 0, 0, 0], ["P", "2a", 0, 0.3367, 0], ["P", "4c", 0.0501, 0.6828, 0.1655], ["Se", "4c", 0.2197, 0.5225, 0.2793], ["Se", "4c", 0.2402, 0.341, 0.747], ["Se", "4c", 0.224, 0.1976, 0.2397]], "relaxed_in": "r²SCAN+rVV10", "starting_structure": "a calculated one, made by putting other elements into a structure from the Materials Project or the Crystallography Open Database and relaxing it with the learned potential PET-OMat"}, "ground_state": {"method": "r²SCAN+rVV10", "program": "dft", "energy_above_hull_meV_per_atom": 13, "magnetic_order": "none"}, "notes_on_the_results": {"notes": ["Strain coefficients, for a free crystal, as calculated but too unsure to count: d₁₄ = −80.2, d₁₆ = 66.7, d₂₁ = 26.5, d₂₂ = −79.5, d₂₃ = 11.5, d₂₅ = −84.4, d₃₄ = 12.8 and d₃₆ = −8.0 pC/N.", "The longitudinal e is largest in size along b, at −2.28 C/m². Of that, 0.00 comes from the electrons with the atoms held, and −2.28 from the atoms' shifts.", "A plate's most nearly longitudinal thickness vibration has a coupling k² of up to 31.5%, with the plate's normal along b. Along it, the static permittivity with the cell held is 30.6, and the stiffness against stretching is 42 GPa. A shear thickness vibration's k² is up to 21.9%, with the normal along (x, y, z) = (−0.30, 0.75, 0.60). Its motion is along (x, y, z) = (0.66, 0.52, −0.54), with an e of 0.85 C/m² in size and a stiffness at zero field of 9.5 GPa. The static permittivity along that normal is 30.7.", "In a film that its substrate holds in the plane, the transverse coefficient e₃₁,f, which is the charge on its faces for a stretch in the plane, is up to 1.99 C/m² in size, with the film's normal along (x, y, z) = (−0.80, 0.58, 0.15). With that normal, e₃₁,f is −1.99 C/m² for a stretch along (x, y, z) = (0.56, 0.82, −0.14), against −0.33 for one across that. Of the −1.99, +0.24 comes from the electrons with the atoms held, and −2.23 from the atoms' shifts. The harvesting figure e₃₁,f²/ε is up to 6.7 GPa, with the normal along (x, y, z) = (−0.55, 0.50, 0.67), where e₃₁,f is 1.62 C/m² in size and the film's relative permittivity is 44.1.", "The strain coefficients d are too unsure to count one by one, since together they would change by more than a quarter with C₁₁, C₂₂, … C₆₆ each 1 GPa stiffer and the vibrations stiffer by their likely error. Most of that change comes from the vibrations, the lowest of which is at 19 cm⁻¹. The largest longitudinal d is less sensitive, and is 79.5 pC/N in size, with the field along b. A plate's largest voltage coefficient g is less sensitive, and is 170 mV m/N in size, with the field along b. The largest shear coefficient is less sensitive, and is 130 pC/N in size, with the field along (x, y, z) = (−0.47, 0.85, 0.23). The hydrostatic coefficient, which is the polarisation that an equal pressure on all sides gives, is less sensitive, and is 41.5 pC/N in size. The least principal strain coefficient for a field along the polar axis is too unsure to count as a result, since a small error in the forces would change it by more than a quarter.", "Those oversensitive figures came out as follows: the least principal strain coefficient −61.9 pC/N.", "A run warned that its k-mesh is coarse for the Berry phase, since the states at two neighbouring points overlap by only 0.80. So e and the figures that follow from it may be off, by an amount that we haven't tested.", "The lowest vibration at Γ, at 19 cm⁻¹, is too near zero to tell whether the crystal would distort.", "The remaining notes are on the crystal's structure and ground state.", "The crystal's relaxation moved far from the starting structure."]}, "run_times": {"this_property": ["r²SCAN+rVV10 finite-difference Γ-point phonons with their ground state, 2 runs (10 atoms): 3.0 min (100 k-points) and 8.5 min (448 k-points) on 16 vCPUs (AMD EPYC).", "r²SCAN DFPT permittivity and Born charges with their ground state (10 atoms, 100 k-points, further k-points of its own for the field's response): 56 s on 16 vCPUs (Intel Xeon).", "r²SCAN+rVV10 single point with Berry-phase polarisation, 9 runs (10 atoms, 180 k-points): 10 to 22 s each on 16 vCPUs (AMD EPYC), summing to 2.3 min.", "Together these used 3.9 vCPU-hours."]}}